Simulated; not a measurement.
{"formula": "Ag0.312Cu2.688PS4", "space_group": "Pmn2_1", "property": "random alloy", "of": {"alloy": "(Ag1-xCux)3PS4", "x": 0.896}, "method": {"name": "r²SCAN on a special quasirandom cell of 128 atoms, at 0 K and without the entropy of mixing; the gap is HSE06's without spin–orbit coupling, self-consistent on one k-point, plus what a dense mesh adds in the end members, and with degenerate band edges averaged", "program": "The DFT code, and icet 4.0 for the arrangement", "known_error": "In our tests on 80 compounds of Cu or Ag, HSE06 missed the measured gap by 0.35 eV on average, and was usually too narrow; in 15 alloys, mostly of tetrahedral semiconductors, its bowing was 0.2 eV off on average."}, "notes": ["In our tests two codes' mixing energies differed by up to 1.3 meV per atom, which here would be 0.04 eV in the interaction parameter.", "The distances are means over each shared site's 4 nearest atoms.", "Ag is spread evenly over 2 kinds of site, though real atoms may prefer one.", "The formation energy is relative to fcc Cu, fcc Ag, black P (measured enthalpies usually start from red P or else from white P, which lies higher) and orthorhombic S₈.", "Coordinates of k are in the reciprocal axes of the conventional cell."], "caution": "Some of these results are doubtful; see the notes after them.", "structure": {"cell": {"a": 7.284, "b": 6.333, "c": 6.09}, "sites": [[{"Ag": 0.104, "Cu": 0.896}, "2a", 0, 0.151, 0], [{"Ag": 0.104, "Cu": 0.896}, "4b", 0.2466, 0.3238, 0.4915], ["P", "2a", 0, 0.8244, 0.5024], ["S", "2a", 0, 0.1321, 0.6211], ["S", "2a", 0, 0.8192, 0.1611], ["S", "4b", 0.2347, 0.6683, 0.617]], "relaxed_in": "r²SCAN", "starting_structure": "one between the relaxed Ag3PS4 and Cu3PS4, both begun in the structure of Ag3PS4, which is a measured one from the Crystallography Open Database"}, "values": {"band_gap_eV": 2.29, "band_gap_with_spin_orbit_eV": 2.28, "gap_type": null, "valence_top_at": "Γ", "conduction_bottom_at": "near k = (0, 0, 0.4)", "least_direct_gap_eV": 2.33, "gaps_to_the_conduction_edge_at_other_points_eV": {"zone-boundary point k = (0, 0.5, 0)": 2.56}, "bowing_at_this_x_eV": 0.2, "end_members_gaps_in_this_structure_eV": {"Ag3PS4": 2.24, "Cu3PS4": 2.25}, "mixing_energy_meV_per_atom": 8.2, "interaction_parameter_eV_per_shared_site": 0.234, "formation_energy_eV_per_atom": -0.353, "density_g_per_cm3": 4.3, "volume_Å3_per_atom": 17.56, "volume_above_vegards_law_percent": 0.0, "mean_nearest_neighbour_distances_Å": {"Ag–S": 2.49, "Cu–S": 2.29}}, "ground_state": {"method": "r²SCAN", "program": "dft", "energy_above_hull_meV_per_atom": 8}, "notes_on_the_results": {"notes": ["The direct and indirect gaps are too close to tell which is the smaller.", "The bowing is of the gap from Γ to near k = (0, 0, 0.4), which is 2.84 eV in Ag3PS4 and 2.25 in Cu3PS4.", "The structure is the supercell's average, in Ag3PS4's symmetry, and the atoms lie up to 0.26 Å from its sites. A learned potential took the relaxation's first steps, and DFT finished it."]}, "run_times": {"this_property": ["r²SCAN single point, 3 runs (16 atoms): from 16 s (36 k-points, spin-polarised) to 82 s (120 k-points) on 4 vCPUs, summing to 1.9 min.", "r²SCAN relaxation, 2 runs (16 atoms): 61 s (3×3×3 k-mesh, 6 steps) and 1.9 min (36 k-points, 9 steps) on 4 vCPUs (Intel Xeon).", "r²SCAN single point with band energies (16 atoms, 36 k-points, bands at 55 k-points): 20 s on 16 vCPUs (AMD EPYC).", "r²SCAN single point with band energies (16 atoms, 36 k-points, bands at 4 k-points): 23 s on 4 vCPUs (Intel Xeon).", "The learned potential PET-MAD, first guess at the structure, which DFT may not use (16 atoms): 13 s on 4 vCPUs (Intel Xeon).", "r²SCAN single point, 5 runs (16 atoms): from 23 s (36 k-points, spin-polarised) to 33 s (64 k-points) on 4 vCPUs (AMD EPYC), summing to 2.2 min.", "r²SCAN relaxation, 2 runs (16 atoms): 20 s (36 k-points, 4 steps) and 23 s (24 k-points, 6 steps) on 4 vCPUs (AMD EPYC).", "r²SCAN relaxation (128 atoms, 2×2×2 k-mesh, 4 steps): 1.8 min on 16 vCPUs (AMD EPYC).", "r²SCAN single point with band energies, 2 runs: 14 s (16 atoms, 36 k-points, bands at 73 k-points) and 47 s (128 atoms, 1 k-point, bands at 3 k-points) on 16 vCPUs (AMD EPYC).", "r²SCAN single point with band energies, 3 runs (16 atoms): from 10 s (8 k-points, bands at 3 k-points) to 21 s (36 k-points, bands at 27 k-points) on 4 vCPUs (AMD EPYC), summing to 43 s.", "The learned potential PET-MAD, relaxations of the shaken end members, with the choice of their supercell (128 atoms): 1.9 min on 4 vCPUs (AMD EPYC).", "HSE06 single point with band energies, 4 runs (16 atoms, bands at 3 k-points): from 29 s to 36 s (both of those: 8 k-points) on 16 vCPUs (AMD EPYC), summing to 2.2 min.", "icet and the learned potential PET-MAD, search for a special quasirandom structure, and its relaxation to start DFT from (128 atoms): 77 s on 4 vCPUs (Intel Xeon).", "r²SCAN+SOC single point with band energies, 2 runs (16 atoms, 8 k-points, bands at 3 k-points): 34 to 36 s each on 4 vCPUs (AMD EPYC).", "HSE06 single point with unfolded bands (128 atoms, 1 k-point, bands at 3 k-points): 46 min on 32 vCPUs (AMD EPYC).", "Together these used 27 vCPU-hours.", "Its runs, timed or not, include those on its pure end members."]}}